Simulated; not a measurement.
{"formula": "RbVOF3", "space_group": "Pbam", "property": "relaxed structure and formation energy", "method": {"name": "r²SCAN+U (U = 1 eV on V)", "program": "dft", "known_error": "On oxides and halides with a U in our tests, it missed measured formation enthalpies by 0.03 eV per atom and volumes by 1% on average. Its competing phases and elements may have used any of our builds. Put on one zero, their energies agreed within 0.13 meV per atom in nine of ten, but about one magnetic run in fifty ended in another state."}, "notes": ["The hull is built from a list of measured and predicted phases of these elements, in the same method. Most of those were relaxed by a learned potential and then loosely by DFT, which in a few left the potential's cell as it was.", "The energies of the metals with a U, and of O₂, F₂ and Cl₂, each have a shift that is fitted to measured formation enthalpies.", "In our tests on fluorides of Cr and Co, the method favoured the metal's higher valence by about 0.2 eV per metal atom, which bears on the energy above the hull.", "A label such as F1 counts that element's sites, in the structure's order.", "The formation energy is relative to bcc Rb, V's fitted energy, O₂'s fitted energy and F₂'s fitted energy.", "Our list of phases has no other structure of this formula, so none was compared.", "Its gap is called direct or indirect in the zone of the magnetic cell, which is twice as large as the crystal's primitive cell and folds its bands.", "In our tests on five chlorides and bromides, the gap in r²SCAN with a U was up to 1.5 eV too narrow. We have tested no fluoride, whose gap may be several eV too narrow.", "r²SCAN+U can choose the wrong magnetic order, or give one to a crystal that really has none.", "A U can give moments to a compound with one d electron that really has none, as it does the metal SrVO₃, and VO₂, whose ions really pair."], "caution": "Some of these results are doubtful; see the notes after them.", "structure": {"cell": {"a": 8.601, "b": 11.533, "c": 3.88}, "sites": [["Rb", "4g", 0.0101, 0.2191, 0], ["V", "4h", 0.1928, 0.4827, 0.5], ["O", "4h", 0.1564, 0.0637, 0.5], ["F", "4g", 0.1656, 0.4658, 0], ["F", "4h", 0.0322, 0.6035, 0.5], ["F", "4h", 0.234, 0.8291, 0.5]], "relaxed_in": "r²SCAN+U (U = 1 eV on V)", "before_relaxation": {"source": "a measured one from the Crystallography Open Database", "space_group": "Pbam", "cell": {"a": 8.559, "b": 11.526, "c": 3.859}, "sites": [["Rb", "4g", 0.0076, 0.2199, 0], ["V", "4h", 0.1921, 0.4827, 0.5], ["O", "4h", 0.1545, 0.0596, 0.5], ["F", "4g", 0.1663, 0.4692, 0], ["F", "4h", 0.0317, 0.6038, 0.5], ["F", "4h", 0.2312, 0.8286, 0.5]]}}, "values": {"formation_energy_eV_per_atom": -2.995, "energy_above_hull_meV_per_atom": 2, "band_gap_eV": 2.55, "gap_is_direct": true, "least_direct_gap_eV": 2.55, "density_g_per_cm3": 3.61, "volume_Å3_per_atom": 16.04, "magnetic_order": "antiferromagnetic", "kind_of_order_is_decided_in_this_method": true, "net_moment_μB_per_formula_unit": 0.0, "dimensions_of_bonding": 3, "is_polar": false, "nearest_neighbours_Å": {"V–O": 1.6, "V–F": 1.88, "Rb–F": 2.84}, "neighbours": {"Rb": "7 F at 2.84 to 3.20 Å and 2 O at 2.93 Å [1 more F at 3.65 Å]", "V": "1 O at 1.60 Å and 5 F (1 at 1.88, 3 at 1.96 and 1 at 2.18 Å) [VOF₅ octahedron, uneven bonds, angles 72 to 106°]", "O": "1 V at 1.60 Å and 2 Rb at 2.93 Å", "F1": "2 V at 1.96 Å (162° apart) and 1 Rb at 3.14 Å", "F2": "2 V at 1.96 and 2.18 Å (108° apart) and 2 Rb at 2.84 Å", "F3": "1 V at 1.88 Å and 4 Rb (2 at 2.91 and 2 at 3.20 Å)"}, "shortest_distances_of_other_pairs_Å": {"V–V": 3.34, "Rb–Rb": 3.88, "Rb–V": 3.93}, "lowest_mixture_of_other_formulas": [{"formula": "Rb2VF6", "space_group": "C2/m", "share_of_atoms": 0.75, "formation_energy_eV_per_atom": -3.175, "structure_is_by_analogy": true}, {"formula": "VO2", "space_group": "P2_1/c", "share_of_atoms": 0.25, "formation_energy_eV_per_atom": -2.465, "structure_is_from": "our own calculations"}], "energy_above_that_mixture_meV_per_atom": 2}, "measured": ["Measured at 93 K: a = 8.559 Å, b = 11.526 Å and c = 3.859 Å (Aldous et al., Inorganic Chemistry, 2007; COD 4307201). The relaxed volume is 1.1% larger. In the measured cell, the relaxed fractional coordinates put every atom within 0.05 Å of its measured place.", "Measured: volume 15.86 Å³/atom (93 K, diffraction)."], "notes_on_the_results": {"notes": ["DFT reaches this structure both by itself and after a learned potential has taken the relaxation's first steps. No distortion of lower symmetry was looked for, except any that an order of spins or orbitals brings, so the crystal may be unstable against one.", "Through its 1 O and 5 F, V shares an edge with 1 V, and corners with 2 V (V–F–V 162°). That count leaves out Rb.", "The relaxed crystal is itself among the listed phases, one from the Materials Project, and the Materials Project or the COD lists a sample in its space group.", "Occupations of the d shells' natural orbitals, out of 1 for each spin, with U = 1 eV on V: V, majority 0.99, 0.36, 0.30, 0.29, 0.19 and minority 0.31, 0.23, 0.22, 0.18, 0.08.", "The electrons with a U may settle in several states, and this is the lowest that a search found in this cell."]}, "run_times": {"relaxation_and_ground_state": ["r²SCAN+U single point, 12 runs (24 atoms): from 16 s (24 k-points, light settings) to 45 s (24 k-points, spin-polarised, light settings) on 4 vCPUs (AMD EPYC), summing to 6.1 min.", "r²SCAN+U single point, 13 runs (spin-polarised): from 13 s (48 atoms, 12 k-points, light settings) to 38 s (48 atoms, 75 k-points) on 16 vCPUs (AMD EPYC), summing to 3.9 min.", "r²SCAN+U search for the lowest filling of the orbitals, 3 runs (spin-polarised, light settings): from 15 s (24 atoms, 6 k-points) to 19 s (48 atoms, 3 k-points) on 4 vCPUs (AMD EPYC), summing to 50 s.", "r²SCAN+U relaxation, 3 runs (spin-polarised): from 14 s (24 atoms, 16 k-points, 6 steps) to 66 s (48 atoms, 75 k-points, 4 steps) on 16 vCPUs (AMD EPYC), summing to 1.7 min.", "r²SCAN+U single point with band energies, 2 runs (48 atoms, 75 k-points, spin-polarised): 83 s (bands at 61 k-points) and 90 s (bands at 48 k-points) on 16 vCPUs (AMD EPYC).", "Together these used 2.7 vCPU-hours."]}}